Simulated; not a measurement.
{"formula": "Cs2TlVF6", "space_group": "R-3m", "property": "band gap and magnetic moments under pressure", "method": {"name": "r²SCAN+U (U = 1 eV on V), from cells of slightly less and more volume with the shape and atoms relaxed, at 0 K", "program": "our DFT code", "known_error": "In our tests of r²SCAN on nine mostly stiff crystals without moments, the gap's dE/d ln V was on average 1.0 eV from the measured one and its dE/dP 7 meV per GPa, though a soft crystal's error per GPa can be many times that, and those tests say nothing of a magnet's slopes."}, "notes": ["The slopes leave out spin–orbit coupling, which can change them.", "The remaining notes are on the crystal's structure and ground state.", "In our tests on five chlorides and bromides, the gap in r²SCAN with a U was up to 1.5 eV too narrow. We have tested no fluoride, whose gap may be several eV too narrow.", "r²SCAN+U can choose the wrong magnetic order, or give one to a crystal that really has none.", "With a U, an order of the d orbitals can distort a crystal far more than it really does."], "caution": "Some of these results are doubtful; see the notes after them.", "values": {"gap_slope_with_pressure_meV_per_GPa": -8.0, "gap_slope_with_log_volume_eV": 0.32, "least_direct_gap_slope_with_log_volume_eV": 0.27, "log_moment_slope_with_log_volume": 0.01, "hydrostatic_bulk_modulus_GPa": 40.8}, "structure": {"cell": {"a": 6.513, "c": 16.058}, "sites": [["Cs", "6c", 0, 0, 0.249], ["Tl", "3a", 0, 0, 0], ["V", "3b", 0, 0, 0.5], ["F", "18h", 0.141, 0.859, 0.5702]], "relaxed_in": "r²SCAN+U (U = 1 eV on V)", "starting_structure": "a measured one from the Crystallography Open Database"}, "ground_state": {"method": "r²SCAN+U", "program": "our DFT code", "energy_above_hull_meV_per_atom": 0, "band_gap_eV": 1.87, "band_gap_with_spin_orbit_eV": 1.86, "magnetic_order": "ferromagnetic", "kind_of_order_is_decided_in_this_method": false}, "repeats": [{"of": "a calculation under pressure", "report": ["This is VASP's calculation of the response to pressure, in r²SCAN+U, after the crystal was relaxed again.", "Under pressure: with 2% less and more volume (steps of 0.02 in ln V), and the shape and atoms relaxed, in the same magnetic order, the pressure changes by +0.88 and −0.75 GPa, which is a bulk modulus of 40.8 GPa.", "The r²SCAN+U gap changes by −7 meV when squeezed and by +7 meV when stretched, so dE/d ln V is 0.35 eV and dE/dP is −8.6 meV per GPa.", "The least direct gap changes by −6 meV when squeezed and by +5 meV when stretched, so its dE/d ln V is 0.27 eV and its dE/dP is −6.6 meV per GPa.", "The integral of the spin density's size, which is 0.21 μB per atom, changes by −0.02% when squeezed and by +0.02% when stretched, so d ln m/d ln V is 0.01. The net moment doesn't change.", "To allow for noise, this repeat takes a kink 1.5 times as large as a first run would. It may leave a strained cell's shape less fully relaxed, and doesn't refine its search for the band edges."], "run_times": {"this_calculation": ["The learned potential PET-OMat, finite-difference Hessian to precondition DFT's relaxation, 4 runs (10 atoms): 7 to 10 s each on 4 vCPUs (Intel Xeon), summing to 32 s."]}}], "notes_on_the_results": {"notes": ["With 2% less and more volume (steps of 0.02 in ln V), and the shape and atoms relaxed, in the same magnetic order, the pressure changes by +0.86 and −0.77 GPa, which is a bulk modulus of 40.8 GPa. Each 1% of volume changes a by 0.33% and c by 0.34%.", "The r²SCAN+U gap changes by −7 meV when squeezed and by +6 meV when stretched, so dE/d ln V is 0.32 eV and dE/dP is −8.0 meV per GPa.", "The least direct gap changes by −5 meV when squeezed and by +5 meV when stretched, so its dE/d ln V is 0.27 eV and its dE/dP is −6.6 meV per GPa.", "The integral of the spin density's size, which is 0.21 μB per atom, changes by −0.02% when squeezed and by +0.02% when stretched, so d ln m/d ln V is 0.01. The net moment doesn't change.", "A slope of under 1 eV in the volume is within the method's error, so even its sign is unsure.", "The remaining notes are on the crystal's structure and ground state.", "The crystal's structure is within 0.1 Å of space group Fm-3m.", "The crystal's relaxation began in space group Fm-3m with 10 atoms in the primitive cell, and didn't keep that symmetry.", "The magnetic order is undecided, since the lowest states are too close to rank with confidence."]}, "run_times": {"this_property": ["Our DFT code, r²SCAN+U relaxation in a fixed cell, 7 runs (10 atoms, 6×6×6 k-mesh, spin-polarised): from 10 s (1 step) to 16 s (3 steps) on 16 vCPUs (AMD EPYC), summing to 93 s.", "Our DFT code, r²SCAN+U single point with band energies, 3 runs (10 atoms, 6×6×6 k-mesh, bands at 30 k-points, spin-polarised): 9 to 10 s each on 16 vCPUs (AMD EPYC), summing to 29 s.", "Together these used 33 vCPU-minutes."]}}